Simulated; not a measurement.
{"formula": "NH4Cu(HSeO3)2Cl", "space_group": "Pnma", "property": "refractive index and optical absorption", "method": {"name": "r²SCAN by independent particles, moved to HSE06's gap, without excitons, local fields, phonons or spin–orbit coupling", "program": "dft", "known_error": "We have no test on magnets, and in our tests on 54 other crystals with direct gaps over 1.2 eV, it missed the refractive index measured below the gap by 3% on average."}, "notes": ["The onsets share the error of HSE06's gap. In our tests on nine magnetic oxides of copper, HSE06's gap was always wider than the measured one, by 1.4 eV on average.", "Coordinates of k are in the reciprocal axes of the conventional cell.", "The remaining notes are on the crystal's structure and ground state.", "r²SCAN binds monovalent Cu in oxides too weakly against divalent Cu and the metal, by about 0.1 eV for each Cu atom in our test against measurement. So it makes Cu₂O unstable against CuO and Cu, though the real one is stable.", "r²SCAN can choose the wrong magnetic order, or give one to a crystal that really has none."], "caution": "Some of these results are doubtful; see the notes after them.", "structure": {"cell": {"a": 8.937, "b": 12.142, "c": 7.26}, "sites": [["N", "4c", 0.1751, 0.25, 0.3496], ["H", "4c", 0.08, 0.25, 0.4282], ["H", "4c", 0.1423, 0.25, 0.2126], ["H", "8d", 0.0547, 0.5755, 0.6082], ["H", "8d", 0.2365, 0.1804, 0.3768], ["Cu", "4a", 0, 0, 0], ["Se", "8d", 0.1922, 0.5765, 0.3406], ["Cl", "4c", 0.0235, 0.25, 0.9508], ["O", "8d", 0.0446, 0.501, 0.2616], ["O", "8d", 0.1087, 0.6341, 0.5362], ["O", "8d", 0.2089, 0.5273, 0.9403]], "relaxed_in": "r²SCAN", "starting_structure": "a calculated one from the Materials Project"}, "values": {"refractive_index_at_long_wavelengths": 1.73, "electronic_permittivity": 2.98, "refractive_index_at_589_nm": 1.75, "refractive_index_at_589_nm_by_polarisation": {"along a": 1.8, "along b": 1.71, "along c": 1.75}, "birefringence_at_long_wavelengths": 0.076, "birefringence_at_589_nm": 0.09, "abbe_number": 37, "onset_of_direct_absorption_at_1_per_μm_eV": 4.06, "onset_above_band_gap_eV": 0.04, "onset_of_direct_absorption_at_10_per_μm_eV": 4.25, "direct_absorption_at_589_nm_per_μm": 0, "efficiency_of_an_ideal_solar_cell_0.5_μm_thick_by_direct_absorption_percent": 0.0}, "ground_state": {"method": "r²SCAN", "program": "dft", "energy_above_hull_meV_per_atom": 45, "magnetic_order": "antiferromagnetic"}, "notes_on_the_results": {"notes": ["Every transition is moved up by 2.24 eV, which makes the least direct gap 4.04 eV, as in HSE06. That is also its band gap, to within 0.02 eV.", "The transition across r²SCAN's least direct gap, at the zone-boundary point k = (0.5, 0, 0.5), is forbidden or nearly so: its Kane energy 2|p|²/m is under 0.01 eV. No transition at that point up to 3.0 eV higher has a mean Kane energy of 1 eV.", "The polarisations' onsets lie close together: their spread, from where one reaches 1 per μm to where all do, is 0.07 eV.", "Up to 11 eV, the mean ε₂, smoothed by 0.1 eV, has peaks of 0.94 at 4.3 eV, 3.5 at 8.3 eV and 2.8 at 10.2 eV.", "The shift exceeds the gap that it corrects, so the strength of the absorption near the edge is uncertain. Where that absorption is strong, the index is uncertain too, even at long wavelengths. In a magnet one shift for all transitions is crude, and those within an ion's own shell, which colour many such crystals, are missing.", "The remaining notes are on the crystal's structure and ground state.", "Without a U, the gap in r²SCAN of a compound with moments on an open d shell can be several times too narrow."]}, "run_times": {"this_property": ["HSE06 single point with band energies (68 atoms, 12 k-points, bands at 6 k-points, spin-polarised): 1.7 min on 32 vCPUs (AMD EPYC).", "r²SCAN single point with independent-particle optics (68 atoms, 48 k-points, 24-point k-mesh for the optics, 390 bands, k·p interpolation between the k-points, spin-polarised): 2.4 min on 16 vCPUs (AMD EPYC).", "r²SCAN single point with independent-particle optics (68 atoms, 48 k-points, 1 k-point for the optics, 91 empty bands, spin-polarised): 2.4 min on 16 vCPUs (AMD EPYC).", "Together these used 2.2 vCPU-hours."]}}